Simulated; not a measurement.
{"formula": "AuSe2", "space_group": "Pma2", "property": "relaxed structure and formation energy", "method": {"name": "r²SCAN", "program": "dft", "known_error": "On compounds other than oxides and halides in our tests, it missed measured formation enthalpies by 0.06 eV per atom and volumes by 1.6% on average. Its competing phases and elements may have used any of our builds. Put on one zero, their energies agreed within 0.13 meV per atom in nine of ten, but about one magnetic run in fifty ended in another state."}, "notes": ["A learned potential took the relaxation's first steps, and DFT finished it. No distortion of lower symmetry was looked for, except any that an order of spins or orbitals brings, so the crystal may be unstable against one.", "The values with spin–orbit coupling rest on a further run, with no atom moved. All the others leave it out.", "The hull is built from a list of measured and predicted phases of these elements, in the same method. Most of those were relaxed by a learned potential and then loosely by DFT, which in a few left the potential's cell as it was.", "In our tests the cohesive energies of 22 transition metals missed by 0.4 eV per atom on average, and a compound carries its elements' errors in proportion.", "The states at the Fermi level are averaged over about 0.1 eV.", "A label such as Au1 counts that element's sites, in the structure's order.", "The formation energy is relative to fcc Au and trigonal Se."], "values": {"formation_energy_eV_per_atom": -0.054, "energy_above_hull_meV_per_atom": 34, "cohesive_energy_eV_per_atom": 2.88, "band_gap_eV": 0.0, "states_at_fermi_level_per_eV_per_atom": 0.04, "unenhanced_sommerfeld_coefficient_mJ_per_K2_per_mol_of_atoms": 0.1, "density_g_per_cm3": 8.27, "volume_Å3_per_atom": 23.75, "magnetic_order": "none", "formation_energy_with_spin_orbit_eV_per_atom": -0.052, "band_gap_with_spin_orbit_eV": 0.0, "states_at_fermi_level_with_spin_orbit_per_eV_per_atom": 0.04, "dimensions_of_bonding": 3, "is_polar": true, "nearest_neighbours_Å": {"Se–Se": 2.42, "Au–Se": 2.47}, "neighbours": {"Au1 and Au2": "6 Se (2 at 2.47 to 2.49 and 4 at 2.96 to 3.14 Å, the nearest two 171 to 174° apart) [more Se from 3.71 Å]", "Au3": "5 Se (2 at 2.50, 2 at 2.52 and 1 at 3.39 Å) [AuSe₄ square, angles 84 to 96°; 1 more Se at 3.49 Å]", "Se1": "3 Au (1 at 2.49 and 2 at 2.52 Å)", "Se2": "2 Se at 2.45 Å and 1 Au at 2.47 Å", "Se3": "1 Se at 2.42 Å and 3 Au (1 at 2.48, 1 at 2.52 and 1 at 3.39 Å)", "Se4 and Se5": "1 Se at 2.42 to 2.45 Å and 3 Au (1 at 2.50 and 2 at 2.96 to 3.14 Å)"}, "shortest_distances_of_other_pairs_Å": {"Au–Au": 3.88}, "lowest_mixture_of_other_formulas": [{"formula": "AuSe", "space_group": "C2/m", "share_of_atoms": 0.667, "formation_energy_eV_per_atom": -0.132, "structure_is_from": "the Materials Project"}, {"formula": "Se", "share_of_atoms": 0.333}], "energy_above_that_mixture_meV_per_atom": 34}, "structure": {"cell": {"a": 15.699, "b": 8.274, "c": 4.389}, "sites": [["Au", "2a", 0, 0, 0], ["Au", "2c", 0.25, 0.2894, 0.1711], ["Au", "4d", 0.1264, 0.6498, 0.5864], ["Se", "2c", 0.25, 0.5877, 0.2377], ["Se", "2c", 0.25, 0.9909, 0.1667], ["Se", "4d", 0.0059, 0.7012, 0.9535], ["Se", "4d", 0.1186, 0.3492, 0.6431], ["Se", "4d", 0.1292, 0.9493, 0.5111]], "relaxed_in": "r²SCAN", "before_relaxation": {"source": "a guess, made by putting other elements into another crystal's structure, and relaxing or resizing it with learned potentials", "space_group": "Pma2", "cell": {"a": 15.7, "b": 8.308, "c": 4.297}, "sites": [["Au", "2a", 0, 0, 0], ["Au", "2c", 0.25, 0.294, 0.1256], ["Au", "4d", 0.1253, 0.6506, 0.5733], ["Se", "2c", 0.25, 0.59, 0.2171], ["Se", "2c", 0.25, 0.995, 0.1455], ["Se", "4d", 0.0039, 0.7029, 0.9503], ["Se", "4d", 0.1204, 0.3503, 0.6348], ["Se", "4d", 0.1288, 0.9502, 0.4958]]}}, "notes_on_the_results": {"notes": ["Through its 6 Se, Au1 shares edges with 6 Au. Through its 6 Se, Au2 shares edges with 4 Au, and corners with 2 Au (Au–Se–Au 101°). Through its 5 Se, Au3 shares edges with 3 Au, and corners with 4 Au (Au–Se–Au 95 to 101°).", "The strongest bonds, judged by their lengths, form a three-dimensional network, which would be layers without the Au–Se bonds of 3.05 Å or more.", "Another structure of this formula, one built by analogy with a form of AuTe₂, in space group P2/c, lies 5 meV per atom above the crystal, which counts as a tie, and has nearly the same volume.", "No lower state came from starting with parallel spins.", "It has no gap, as the valence and conduction bands overlap, by at least 0.21 eV.", "With spin–orbit coupling it has no gap, as the valence and conduction bands overlap by at least 0.20 eV. Without it there is none, as they overlap by at least 0.21 eV. The two overlaps come from different k-points, so a change in them needn't all be the coupling's."]}, "run_times": {"relaxation_and_ground_state": ["The learned potential PET-MAD, first guess at the structure, which DFT may not use (24 atoms): 12 s on 4 vCPUs (AMD EPYC).", "r²SCAN single point, 2 runs (24 atoms): 55 s (16 k-points, spin-polarised) and 1.7 min (64 k-points, light settings) on 4 vCPUs (Intel Xeon).", "r²SCAN single point, 2 runs (24 atoms, 64 k-points, spin-polarised, light settings): 34 to 56 s each on 16 vCPUs (Intel Xeon).", "r²SCAN relaxation, 3 runs (24 atoms): from 84 s (72 k-points, 8 steps) to 2.1 min (180 k-points, 4 steps) on 16 vCPUs (Intel Xeon), summing to 5.1 min.", "r²SCAN single point with band energies, 2 runs (24 atoms, 80 k-points): 49 s (bands at 18 k-points) and 70 s (bands at 98 k-points) on 16 vCPUs (Intel Xeon).", "r²SCAN single point with density of states (24 atoms, 32 k-points, 256-point k-mesh for the density of states): 49 s on 16 vCPUs (Intel Xeon).", "r²SCAN+SOC single point with density of states (24 atoms, 32 k-points, 256-point k-mesh for the density of states): 5.0 min on 16 vCPUs (Intel Xeon).", "r²SCAN+SOC single point with band energies (24 atoms, 32 k-points, bands at 12 k-points): 68 s on 16 vCPUs (AMD EPYC).", "Together these used 4.3 vCPU-hours."]}}